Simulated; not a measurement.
{"formula": "Nb5Ru6In", "space_group": "P2/m", "property": "Bader charges", "method": {"name": "r²SCAN, with Bader's analysis of the density", "program": "our DFT code", "known_error": "In our tests on over 100 crystals, our DFT code's and VASP's mean charges of an element differed by 0.01 e in the median, and by about 0.3 e at most, in perchlorates, where our DFT code's match a calculation with all the electrons."}, "notes": ["Sites are numbered by element in the order of the structure's list, and are given only where an element's atoms differ by 0.05 e or more.", "A Bader charge is not an oxidation state: in a salt it's usually smaller, and in an alloy it also counts how the atoms share the space.", "Our own script averages the atoms' charges, and gives any maximum of the density on a bond between two like atoms of a non-metal or metalloid to those atoms.", "Electrons between the atoms, as in an electride, count as an atom's unless the density has a maximum there."], "values": {"mean_charges_e": {"Nb": 1.19, "Ru": -1.05, "In": 0.34}, "charges_of_unlike_sites_e": {"Nb1": 1.13, "Nb2": 1.19, "Nb3": 1.21}, "mean_basin_volumes_Å3": {"Nb": 13.2, "Ru": 18.2, "In": 15.3}}, "structure": {"cell": {"a": 4.552, "b": 6.178, "c": 6.974, "beta": 103.78}, "sites": [["Nb", "1a", 0, 0, 0], ["Nb", "2m", 0.3169, 0, 0.673], ["Nb", "2n", 0.3212, 0.5, 0.675], ["Ru", "2j", 0.5, 0.2456, 0], ["Ru", "4o", 0.1947, 0.2514, 0.3486], ["In", "1b", 0, 0.5, 0]], "relaxed_in": "r²SCAN", "starting_structure": "a calculated one from the Alexandria database"}, "ground_state": {"method": "r²SCAN", "program": "our DFT code", "energy_above_hull_meV_per_atom": 64, "magnetic_order": "none"}, "run_times": {"this_property": ["Our DFT code, r²SCAN single point with Bader charges (12 atoms, 440 k-points): 28 s on 16 vCPUs (Intel Xeon)."]}}